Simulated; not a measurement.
{"formula": "Sn2PO4", "space_group": "C2", "property": "Bader charges", "method": {"name": "r²SCAN+rVV10, with Bader's analysis of the density", "program": "our DFT code", "known_error": "In our tests on over 100 crystals, our DFT code's and VASP's mean charges of an element differed by 0.01 e in the median, and by about 0.3 e at most, in perchlorates, where our DFT code's match a calculation with all the electrons."}, "notes": ["A Bader charge is not an oxidation state: in a salt it's usually smaller, and in an alloy it also counts how the atoms share the space.", "Our own script averages the atoms' charges, and gives any maximum of the density on a bond between two like atoms of a non-metal or metalloid to those atoms.", "Electrons between the atoms, as in an electride, count as an atom's unless the density has a maximum there.", "The values leave out spin–orbit coupling."], "values": {"mean_charges_e": {"Sn": 1.12, "P": 3.86, "O": -1.52}, "mean_basin_volumes_Å3": {"Sn": 26.2, "P": 2.8, "O": 16.9}}, "structure": {"cell": {"a": 7.443, "b": 6.474, "c": 6.028, "beta": 120.15}, "sites": [["Sn", "4c", 0.0009, 0, 0.7544], ["P", "2a", 0, 0.5476, 0], ["O", "4c", 0.071, 0.6822, 0.2413], ["O", "4c", 0.182, 0.4063, 0.0437]], "relaxed_in": "r²SCAN+rVV10", "starting_structure": "a calculated one from the Alexandria database"}, "ground_state": {"method": "r²SCAN+rVV10", "program": "our DFT code", "energy_above_hull_meV_per_atom": 98, "magnetic_order": "none"}, "notes_on_the_results": {"notes": ["The basins leave out 2% of the cell, where the density is under 0.001 electrons per bohr³."]}, "run_times": {"this_property": ["Our DFT code, r²SCAN+rVV10 single point with Bader charges (7 atoms, 704 k-points): 15 s on 16 vCPUs (AMD EPYC)."]}}